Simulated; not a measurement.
{"formula": "ScZrGa", "space_group": "P6_3/mmc", "property": "magnetic ground state among collinear orders", "method": {"name": "r²SCAN", "program": "dft", "known_error": "On metals with no moment on V to Ni or in an f shell in our tests, it told rightly whether a magnet has a net moment or is an antiferromagnet in 4 of 7, gave moments to 7 of 18 that have no magnetic order, and made weak magnets' moments several times too large. Its competing phases and elements may have used any of our builds. Put on one zero, their energies agreed within 0.13 meV per atom in nine of ten, but about one magnetic run in fifty ended in another state."}, "notes": ["The moments are spins alone, and a site's is that within a sphere whose radius is about 0.4 of its atom's shortest bond.", "r²SCAN can give a metal moments that are too large, or that the real one lacks, and can choose the wrong order."], "caution": "Some of these results are doubtful; see the notes after them.", "values": {"magnetic_order": "antiferromagnetic", "kind_of_order_is_decided_in_this_method": true, "net_moment_μB_per_formula_unit": 0.0, "site_moments_μB": {"Zr": [0.64, -0.64]}, "list_of_orders": [{"order": "the ground state's order (spins opposed in all of the Zr–Zr pairs at 3.00 Å and 2/3 at 4.83 Å)", "energy_meV_per_magnetic_atom": -35}, {"order": "parallel spins (0.3 μB on Sc)", "energy_meV_per_magnetic_atom": 0}, {"order": "spins opposed in all of the Zr–Zr pairs at 3.00 Å and none at 4.83 Å (0.5 μB on Zr)", "energy_meV_per_magnetic_atom": 7.0}, {"order": "spins opposed in none of the Zr–Zr pairs at 3.00 Å and 2/3 at 4.83 Å", "energy_meV_per_magnetic_atom": 10.6}]}, "structure": {"cell": {"a": 4.812, "c": 6.05}, "sites": [["Sc", "2c", "1/3", "2/3", 0.25], ["Zr", "2a", 0, 0, 0], ["Ga", "2d", "1/3", "2/3", 0.75]], "relaxed_in": "r²SCAN", "starting_structure": "a calculated one from the Alexandria database"}, "ground_state": {"method": "r²SCAN", "program": "dft", "energy_above_hull_meV_per_atom": 38}, "notes_on_the_results": {"notes": ["By their coarse meshes of k-points, the list's energies can be several meV off.", "Spins are opposed in all of the Zr–Zr pairs at 3.03 Å. The spins form alternating (102) layers, 2.4 Å apart.", "This is the lowest state found from ten collinear starts. The list's distances and energies, per Zr, are from rougher runs with fewer k-points, on the structure relaxed from parallel spins. With the two compared states relaxed and with the full k-points, this state lies 40 meV per Zr below parallel spins. The list leaves out the state without moments, which lies at +30.", "In its magnetic order, a distortion strains the crystal by up to 0.8%, which is averaged out in the structure that is given."]}}